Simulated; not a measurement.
{"formula": "Sr2FeZrO6", "space_group": "P4/mmm", "property": "magnetocrystalline anisotropy and orbital moments", "method": {"name": "r²SCAN with spin–orbit coupling, by second variation with a local stand-in for r²SCAN's exchange–correlation kernel in the spins' response", "program": "dft", "known_error": "On 20 ferromagnetic metals in our tests, given their measured structures and orders, it had the measured easy direction for 15 and the anisotropy constant within a factor of two for 10, but another order can reverse its sign."}, "notes": ["These values belong to the calculated collinear order, which may well not be the real one, and another order would have others.", "The finest k-mesh has 3,240 points, with 81 empty bands and a smearing of 0.1 eV.", "An element's sites are numbered as they come in the structure.", "The remaining notes are on the crystal's structure and ground state.", "r²SCAN+U can choose the wrong magnetic order, or give one to a crystal that really has none."], "caution": "The crystal's structure or ground state is in some doubt; see the notes after the results.", "values": {"anisotropy_constant_MJ_per_m3": null}, "structure": {"cell": {"a": 4.054, "c": 7.864}, "sites": [["Sr", "2g", 0, 0, 0.2309], ["Fe", "1c", 0.5, 0.5, 0], ["Zr", "1d", 0.5, 0.5, 0.5], ["O", "2e", 0, 0.5, 0.5], ["O", "2f", 0, 0.5, 0], ["O", "2h", 0.5, 0.5, 0.2343]], "relaxed_in": "r²SCAN+U (U = 2.5 eV on Fe)", "starting_structure": "a calculated one from the Alexandria database"}, "ground_state": {"method": "r²SCAN+U", "program": "dft", "energy_above_hull_meV_per_atom": 52, "magnetic_order": "ferromagnetic"}, "notes_on_the_results": {"notes": ["None of the figures below is given as a value, since it is an oxide or a halide that comes out as a metal, which is often false and then spoils the anisotropy.", "Spin–orbit coupling is added to the collinear state by second variation. In r²SCAN the spin moments within atomic spheres are Fe 3.18, O2 0.11, O3 0.07 μB. This calculation leaves out the U, so its moments and gap differ from the ground state's. The net spin moment gives μ₀M = 0.36 T.", "The spins come out lying in the plane at right angles to c. Along c they cost 0.196 meV per magnetic atom more, so K = −0.243 MJ/m³, to within about 0.017 from the k-points and their smearing.", "Orbital moments within atomic spheres, in second variation, with the spins along c and then along a, and positive where parallel to the atom's spin: Fe 0.020 and 0.006; O2 0.003 and 0.001; O3 0.000 and 0.002 μB.", "The remaining notes are on the crystal's structure and ground state.", "The Fe ions lie on a symmetry axis and, by a rough count from the net moment, may have their d level partly filled, and no run started from a Jahn–Teller distortion that alternates from ion to ion. So r²SCAN+U could have missed a gap that needs such a distortion, or an order of the orbitals or charges.", "The crystal comes out as a metal with its U, which suits insulators: a U favours moments, and an order of charges or orbitals that would open a gap can be missed."]}, "run_times": {"this_property": ["r²SCAN single point with force-theorem magnetic anisotropy, 2 runs (10 atoms, 405 k-points, spin-polarised): 29 s and 72 s (3,240-point k-mesh for the non-self-consistent bands) on 16 vCPUs (Intel Xeon).", "pymatgen, Ewald sums of magnetic dipoles: 1 s on 4 vCPUs (Intel Xeon).", "Together these used 27 vCPU-minutes."]}}